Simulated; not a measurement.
{"formula": "Na7O2I2Cl", "space_group": "I4/mmm", "property": "electric field gradients and quadrupole couplings", "method": {"name": "r²SCAN", "program": "dft", "known_error": "In our tests on 74 crystals, 83 quadrupole couplings of various elements lay typically 10% from the measured ones, and within 25% four times in five, though small ones can be far off."}, "notes": ["The gradients are for atoms at rest. Vzz is the tensor's principal value of largest size. A coupling is the size of eQVzz/h, for the isotope's tabulated quadrupole moment Q (Stone, IAEA, INDC(NDS)-0833, 2021). A site's number counts its element's sites in the structure's order.", "Spin–orbit coupling is left out, which can move the gradients at and beside I. In our tests it moved some heavy elements' by next to nothing, and Bi's in Bi₂Se₃ by over half.", "The remaining notes are on the crystal's structure and ground state.", "The gap in r²SCAN is typically 20 to 30% too narrow, by our tests."], "values": {"sites": {"Na1": {"Vzz_1e21_V_per_m2": -5.03, "asymmetry": 0.0, "isotope": "23Na", "quadrupole_coupling_size_MHz": 12.6, "highest_NQR_line_MHz": 6.32}, "Na2": {"Vzz_1e21_V_per_m2": -1.89, "asymmetry": 0.0, "isotope": "23Na", "quadrupole_coupling_size_MHz": 4.75, "highest_NQR_line_MHz": 2.37}, "Na3": {"Vzz_1e21_V_per_m2": -4.3, "asymmetry": 0.01, "isotope": "23Na", "quadrupole_coupling_size_MHz": 10.8, "highest_NQR_line_MHz": 5.41}, "O": {"Vzz_1e21_V_per_m2": -0.177, "asymmetry": 0.0, "isotope": "17O", "quadrupole_coupling_size_MHz": 0.109, "highest_NQR_line_MHz": 0.033}, "I": {"Vzz_1e21_V_per_m2": 0.88, "asymmetry": 0.0, "isotope": "127I", "quadrupole_coupling_size_MHz": 14.7, "highest_NQR_line_MHz": 4.41}, "Cl": {"Vzz_1e21_V_per_m2": -0.4, "asymmetry": 0.0, "Vzz_axis": "along c", "isotope": "35Cl", "quadrupole_coupling_size_MHz": 0.792, "highest_NQR_line_MHz": 0.396}}}, "structure": {"cell": {"a": 4.567, "c": 24.92}, "sites": [["Na", "2a", 0, 0, 0], ["Na", "4e", 0, 0, 0.1804], ["Na", "8g", 0, 0.5, 0.0879], ["O", "4e", 0, 0, 0.0894], ["I", "4e", 0, 0, 0.3132], ["Cl", "2b", 0, 0, 0.5]], "relaxed_in": "r²SCAN", "starting_structure": "a calculated one from the Alexandria database"}, "ground_state": {"method": "r²SCAN", "program": "dft", "energy_above_hull_meV_per_atom": 6, "magnetic_order": "none"}, "notes_on_the_results": {"notes": ["By Löwdin's projections, Cl's p orbital along the axis of Vzz holds 1.91 electrons, and the two across it 1.91 each on average. These counts move charge from anions to cations, so they compare only between sites with like neighbours, and to about 0.03 electron. In our tests an imbalance of under 0.2 electron followed the gradient poorly."]}, "run_times": {"this_property": ["r²SCAN single point with electric field gradients (12 atoms, 144 k-points): 13 s on 4 vCPUs (Intel Xeon).", "r²SCAN single point (12 atoms, 144 k-points): 18 s on 4 vCPUs (Intel Xeon).", "Together these used 2.1 vCPU-minutes."]}}